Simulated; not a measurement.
{"formula": "MoB2", "space_group": "R-3m", "property": "orbital make-up of the electronic states", "method": {"name": "r²SCAN, with Löwdin's projections of the states", "program": "our DFT code", "known_error": "In our tests on 61 crystals, our DFT code and VASP agreed within 0.05 eV on a centre and 1 point on a share nine times in ten, but another choice of orbitals often changes a share by 10 to 60% of itself, and typically moves a centre by 0.1 eV, or by 0.3 for an early metal's d and 0.7 for a metal's p."}, "notes": ["Our DFT code projects the states on free atoms' orbitals, made orthogonal by Löwdin's method, and our own script averages over energy, so counts and shares are approximate.", "A shell's centre is the mean energy of the middle 80% of its filled states, over all its element's atoms, and its marks are the means around their 10% and 90% points. Its count includes its share of the bonds, so a formally empty shell has one too.", "Energies are from the Fermi level, and states are counted down to −17 eV. A shell may have gaps between its marks, so its centre is a mean and needn't be a level. Weight in a distant band can pull a mark far out, and the centre too.", "Densities of states are of both spins, and are converged to about 5%, except beside narrow peaks and in dips. Those at the Fermi level are averaged over about 0.1 eV, so beside a steep edge they take in its tail.", "The rest of the states lies in shells that aren't named, such as most elements' outer s, or in no orbital, as between the atoms. Most metals' empty p shells aren't projected on, so their neighbours' counts and shares take in part of that weight."], "structure": {"cell": {"a": 3.014, "c": 20.861}, "sites": [["Mo", "6c", 0, 0, 0.0755], ["B", "6c", 0, 0, 0.1816], ["B", "6c", 0, 0, 0.3322]], "relaxed_in": "r²SCAN", "starting_structure": "a calculated one from the Materials Project"}, "values": {"filled_shells": {"Mo 4d": {"electrons_per_atom": 5.1, "centre_eV": -3.85, "lower_mark_eV": -8.5, "upper_mark_eV": -0.8}, "B 2p": {"electrons_per_atom": 2.4, "centre_eV": -5.58, "lower_mark_eV": -10.4, "upper_mark_eV": -2.5}}, "states_at_the_fermi_level_per_eV_per_atom": 0.3, "mean_states_per_eV_per_atom_in_ranges_from_the_fermi_level": {"−1.5 to 0 eV": 0.23, "−0.3 to 0 eV": 0.34, "0 to 0.3 eV": 0.26, "0 to 1.5 eV": 0.27}, "shares_at_the_fermi_level_percent": {"Mo 4d": 82, "B 2p": 16, "the rest": 2}, "states_at_the_fermi_level_per_eV_per_atom_of_its_element": {"Mo 4d": 0.74, "B 2p": 0.074}}, "ground_state": {"method": "r²SCAN", "program": "our DFT code", "energy_above_hull_meV_per_atom": 0, "magnetic_order": "none"}, "notes_on_the_results": {"notes": ["Within 1.5 eV of the Fermi level the density of states, per eV and atom and averaged over about 0.1 eV, is highest (0.45) at the upper end of that range. Within 1.5 eV of the Fermi level it is lowest (0.11) at −1.45 eV."]}, "run_times": {"this_property": ["Our DFT code, r²SCAN single point with density of states (6 atoms, 14×14×14 k-mesh, 25×25×25 k-mesh for the density of states): 11 s on 16 vCPUs (AMD EPYC)."]}}